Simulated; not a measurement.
{"formula": "Cs5FeO4", "space_group": "P2_1/c", "property": "relaxed structure and formation energy", "method": {"name": "r²SCAN+U+rVV10 (U = 2.5 eV on Fe)", "program": "dft", "known_error": "On oxides and halides with a U in our tests, it missed measured formation enthalpies by 0.03 eV per atom and volumes by 2% on average. Its competing phases and elements may have used any of our builds. Put on one zero, their energies agreed within 0.13 meV per atom in nine of ten, but about one magnetic run in fifty ended in another state."}, "notes": ["The hull is built from a list of measured and predicted phases of these elements, in the same method. Most of those were relaxed by a learned potential and then loosely by DFT, which in a few left the potential's cell as it was.", "The energies of the metals with a U, and of O₂, F₂ and Cl₂, each have a shift that is fitted to measured formation enthalpies.", "A label such as Cs1 counts that element's sites, in the structure's order.", "The formation energy is relative to bcc Cs, Fe's fitted energy and O₂'s fitted energy.", "Our list of phases has no other structure of this formula, so none was compared.", "Its gap is called direct or indirect in the zone of the magnetic cell, which is twice as large as the crystal's primitive cell and folds its bands.", "In our tests on oxides, the gap in r²SCAN with a U missed measured ones by 0.5 eV on average, and was about as often too wide as too narrow.", "r²SCAN+U+rVV10 can choose the wrong magnetic order, or give one to a crystal that really has none."], "values": {"formation_energy_eV_per_atom": -1.508, "energy_above_hull_meV_per_atom": 0, "band_gap_eV": 1.83, "gap_is_direct": true, "least_direct_gap_eV": 1.83, "density_g_per_cm3": 5.08, "volume_Å3_per_atom": 25.62, "magnetic_order": "antiferromagnetic", "kind_of_order_is_decided_in_this_method": true, "net_moment_μB_per_formula_unit": 0.0, "dimensions_of_bonding": 3, "is_polar": false, "nearest_neighbours_Å": {"Fe–O": 1.9, "Cs–O": 2.75}, "neighbours": {"Cs1": "6 O (4 at 2.83 to 3.17 and 2 at 3.56 to 3.89 Å), 2 Fe at 3.36 and 3.52 Å and 7 Cs at 3.71 to 4.05 Å", "Cs2": "5 O at 2.94 to 3.29 Å", "Cs3": "4 O at 2.75 to 3.22 Å [CsO₄, with angles of 68 to 144°]", "Cs4": "4 O (2 at 2.83, 1 at 2.90 and 1 at 3.66 Å) and 6 Cs at 3.63 to 3.86 Å [1 more O at 4.17 Å]", "Cs5": "4 O at 2.75 to 3.15 Å [CsO₄, all to one side, with angles of 62 to 143°]", "Fe": "4 O (2 at 1.90 and 2 at 1.92 Å) [FeO₄ tetrahedron]", "O1 and O2": "1 Fe at 1.90 to 1.92 Å and 5 Cs at 2.75 to 3.17 Å", "O3": "1 Fe at 1.92 Å and 6 Cs (5 at 2.83 to 3.15 and 1 at 3.89 Å)", "O4": "1 Fe at 1.90 Å and 7 Cs at 2.83 to 3.66 Å"}, "lowest_mixture_of_other_formulas": [{"formula": "Cs8Fe2O7", "space_group": "P2_1/c", "share_of_atoms": 0.85, "formation_energy_eV_per_atom": -1.558, "structure_is_from": "the Materials Project"}, {"formula": "Cs2O", "space_group": "R-3m", "share_of_atoms": 0.15, "formation_energy_eV_per_atom": -1.212, "structure_is_from": "the Materials Project"}], "energy_above_that_mixture_meV_per_atom": -2}, "structure": {"cell": {"a": 8.736, "b": 10.64, "c": 11.118, "beta": 97.4}, "sites": [["Cs", "4e", 0.036, 0.1689, 0.0334], ["Cs", "4e", 0.1124, 0.0065, 0.3605], ["Cs", "4e", 0.2732, 0.6475, 0.2379], ["Cs", "4e", 0.3926, 0.5348, 0.6376], ["Cs", "4e", 0.4432, 0.1906, 0.5241], ["Fe", "4e", 0.2199, 0.1701, 0.7694], ["O", "4e", 0.0202, 0.2326, 0.7854], ["O", "4e", 0.2048, 0.0766, 0.6206], ["O", "4e", 0.2888, 0.0637, 0.9054], ["O", "4e", 0.363, 0.1969, 0.258]], "relaxed_in": "r²SCAN+U+rVV10 (U = 2.5 eV on Fe)", "before_relaxation": {"source": "a calculated one from the Materials Project", "space_group": "P2_1/c", "cell": {"a": 8.961, "b": 10.713, "c": 11.191, "beta": 97.7}, "sites": [["Cs", "4e", 0.0445, 0.1692, 0.0319], ["Cs", "4e", 0.1082, 0.0066, 0.3574], ["Cs", "4e", 0.2676, 0.6497, 0.2406], ["Cs", "4e", 0.3992, 0.5329, 0.6403], ["Cs", "4e", 0.4358, 0.1905, 0.5212], ["Fe", "4e", 0.2203, 0.1679, 0.7674], ["O", "4e", 0.0264, 0.2317, 0.783], ["O", "4e", 0.2037, 0.073, 0.6208], ["O", "4e", 0.2889, 0.0629, 0.903], ["O", "4e", 0.3603, 0.2011, 0.2543]]}}, "notes_on_the_results": {"notes": ["DFT reaches this structure both by itself and after a learned potential has taken the relaxation's first steps. No distortion of lower symmetry was looked for, except any that an order of spins or orbitals brings, so the crystal may be unstable against one.", "The relaxed crystal is itself among the listed phases, one from the Materials Project, and the Materials Project or the COD lists a sample in its space group.", "Occupations of the d shells' natural orbitals, out of 1 for each spin, with U = 2.5 eV on Fe: Fe, majority 1.00 × 2, 0.99 × 3 and minority 0.23 × 2, 0.22, 0.14 × 2."]}, "run_times": {"relaxation_and_ground_state": ["The learned potential PET-OMat, first guess at the structure, which DFT may not use (40 atoms): 13 s on 4 vCPUs (AMD EPYC).", "r²SCAN+U+rVV10 single point, 26 runs: from 13 s (40 atoms, 12 k-points, light settings) to 75 s (80 atoms, 24 k-points, spin-polarised) on 16 vCPUs, summing to 12 min.", "r²SCAN+U+rVV10 relaxation, 2 runs (40 atoms, spin-polarised): 33 s (8 k-points, 5 steps) and 50 s (12 k-points, 7 steps) on 16 vCPUs (AMD EPYC).", "r²SCAN+U+rVV10 single point with band energies, 2 runs (80 atoms, 24 k-points, spin-polarised): 1.8 min (bands at 10 k-points) and 4.3 min (bands at 38 k-points) on 16 vCPUs (AMD EPYC).", "Together these used 5.3 vCPU-hours."]}}